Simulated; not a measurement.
{"reaction": "Fe(C6H6)(chd) → Fe(C6H6) + chd", "what": "Loss of chd from (benzene)(1,3-cyclohexadiene)iron as a neutral molecule, in the gas", "ligands": {"C6H6": "benzene", "chd": "1,3-cyclohexadiene"}, "about": "Each species is calculated as one uncharged molecule in vacuum, in its lowest form found, whatever its form in a real solid, liquid or vapour. Molecules are chosen to fill series, and some have never been made.", "series": ["Loss of L from Fe(C6H6)L as a neutral molecule, in the gas"], "method": {"program": "The DFT code, in Gaussian basis sets, with all electrons and scalar relativity (X2C).", "structures": "Shapes, conformers and spins were searched with the learned potential OrbMol-v2. The lowest few of each spin were then relaxed in PBE0-D3(BJ), which also gave the harmonic vibrations. That used x2c-TZVPPall on C and H, and the energies' basis on other atoms.", "energies": "Single points on those structures, each with a search for lower electronic states, in x2c-TZVPPall (quadruple zeta from K on) with added diffuse functions, and with no counterpoise correction. Open shells are unrestricted, and so is a singlet where that lowers it. Each species has the spin that is lowest in ωB97M-V, which is the main method. ωB97M(2) is a double hybrid. Its second-order term can fail badly for a partly filled d shell, above all in the first row.", "CCSD(T)": "On restricted Hartree–Fock orbitals, in x2c-TZVPPall, plus MP2's change on going to x2c-QZVPPall with added diffuse functions. Hf to Hg instead have cc-pwCVTZ-PP and cc-pwCVQZ-PP, with core potentials. The valence is correlated, with any shells just under it, and the rest is frozen. It isn't extrapolated to a complete basis. Where CCSD(T)'s reference wasn't Hartree–Fock's lowest determinant, both runs of MP2 kept that reference, by maximum overlap. ", "thermal_terms": "An ideal gas at 1 bar, of rigid rotors with PBE0-D3(BJ)'s unscaled harmonic vibrations. The entropy of modes under about 100 cm⁻¹ is damped by Grimme's formula. Only one conformer counts, so entropies and free energies of floppy molecules are rough. All the methods share these terms, and the spin–orbit shift.", "charges_and_bond_orders": "Intrinsic charges and spin populations come from the DFT code's own form of intrinsic atomic orbitals, and bond orders are Wiberg–Mayer indices in similar orbitals.", "spin_orbit_coupling": "Only degenerate radicals' first-order lowering is counted, from their PBE0 orbitals, or for a free atom from the DFT code's built-in PBE atom."}, "check_against_measurements": "This reaction counts as unchecked, as the check had too few cases like it. On 25 measured binding enthalpies of neutral ligands (mostly CO on transition metals, and amines and ethers on group 13), ωB97M-V is off by a mean of 13 kJ/mol (12%), and misses the marks that were set beforehand.", "check_of_the_search": "Of 139 random reactions that were searched again, with 2.5 times the effort and other random starts, 0 of 263 species and 2 of 32 saddles came out over 4 kJ/mol lower. The largest fall in a barrier was 41 kJ/mol (13%). The reaction enthalpies moved by a mean of 0.1 kJ/mol (0.04%). That leaves out 1 whose repeat hadn't ended.", "doubts": ["Some of these results are doubtful; see the notes after them."], "products_less_reactants": {"enthalpy_at_298_K_kJ_per_mol": {"ωB97M-V": 207.4, "PBE0-D3(BJ)": 208.8, "r²SCAN-D4": 269.5, "ωB97M(2)": 419.3, "CCSD(T)": 294.4}, "agreement": "The 5 values agree on its sign. They span 212 kJ/mol, or 102% of ωB97M-V's.", "its_parts_kJ_per_mol": {"ωB97M-V electronic energy": 218.7, "spin–orbit shift": 0.0, "PBE0-D3(BJ) zero-point energy": -13.9, "heating to 298 K": 2.6}, "PBE0-D3(BJ)_entropy_at_298_K_J_per_mol_K": 196, "ωB97M-V_Gibbs_energy_at_1_bar_kJ_per_mol": {"298 K": 149, "500 K": 108, "700 K": 67}, "D3(BJ)_dispersion's_part_of_PBE0's_value_kJ_per_mol": 25.2}, "the_broken_bond_in_PBE0-D3(BJ)": {"ligand": "chd", "binds": "by 4 of its 4 possible donor atoms", "distances_Å": {"Fe–C": [1.986, 1.986, 2.039, 2.039]}, "sum_of_those_bonds'_orders": 1.93, "ligand's_intrinsic_charge_e": -0.49, "ligand's_Bader_charge_e": -0.49, "electronic_energy_to_part_the_unrelaxed_fragments_kJ_per_mol": 406, "their_relaxation_afterwards_kJ_per_mol": {"the rest": -6, "the ligand": -178}}, "ceilings_on_the_rate": {"method": "A rough ceiling, as no path was searched: the equilibrium constant, times the rate at which the two products would rejoin if every collision of hard spheres 5 Å across did so, and at most kT/h. A barrier to rejoining, a change of spin or the need to line up makes the real rate lower, perhaps by powers of ten. It's the forward rate alone, in the high-pressure limit, so a small molecule at a reactor's pressure can be far slower, and a surface far faster. The rates aren't checked against measurements, and an error of 10 kJ/mol changes one 8-fold at 300 °C. The methods share their entropies, whose error can be tenfold too, and isn't in the spread.", "200 °C": {"log10_of_the_rate_per_s": {"ωB97M-V": -2.8, "PBE0-D3(BJ)": -2.9, "r²SCAN-D4": -9.6, "ωB97M(2)": -26.2, "CCSD(T)": -12.4}, "spread_across_methods_in_powers_of_ten": 23.4, "in_ωB97M-V": {"set_by": "the products' parting", "ΔH_kJ_per_mol": 207, "log10_of_the_prefactor_of_exp(−ΔH/RT)_per_s": 20.0}}, "300 °C": {"log10_of_the_rate_per_s": {"ωB97M-V": 1.2, "PBE0-D3(BJ)": 1.1, "r²SCAN-D4": -4.4, "ωB97M(2)": -18.1, "CCSD(T)": -6.7}, "spread_across_methods_in_powers_of_ten": 19.3, "in_ωB97M-V": {"set_by": "the products' parting", "ΔH_kJ_per_mol": 206, "log10_of_the_prefactor_of_exp(−ΔH/RT)_per_s": 20.0}}, "400 °C": {"log10_of_the_rate_per_s": {"ωB97M-V": 4.0, "PBE0-D3(BJ)": 3.9, "r²SCAN-D4": -0.8, "ωB97M(2)": -12.4, "CCSD(T)": -2.7}, "spread_across_methods_in_powers_of_ten": 16.4, "in_ωB97M-V": {"set_by": "the products' parting", "ΔH_kJ_per_mol": 205, "log10_of_the_prefactor_of_exp(−ΔH/RT)_per_s": 19.9}}}, "species": [{"species": "Fe(C6H6)(chd)", "name": "(benzene)(1,3-cyclohexadiene)iron", "formula": "C12H14Fe", "spin": "singlet", "spins_tried": ["singlet", "triplet"], "starts_relaxed": {"by the learned potential": 38, "by DFT, until clearly higher": 2}, "in_PBE0-D3(BJ)": {"bonds_to_the_centre": [{"ligand": "C6H6", "count": 1, "binds": "by 6 of its 6 possible donor atoms", "distances_Å": {"Fe–C": [2.048, 2.052, 2.052, 2.062, 2.077, 2.078]}, "sum_of_those_bonds'_orders": 1.82, "ligand's_intrinsic_charge_e": -0.24}, {"ligand": "chd", "count": 1, "binds": "by 4 of its 4 possible donor atoms", "distances_Å": {"Fe–C": [1.986, 1.986, 2.039, 2.039]}, "sum_of_those_bonds'_orders": 1.93, "ligand's_intrinsic_charge_e": -0.49}], "angles_degrees": {"C6H6–Fe–chd": [175]}, "centre's_charge_e": {"intrinsic": 0.73, "Bader": 0.74}, "dipole_moment_D": 1.71, "highest_filled_level_eV": -5.31, "orbital_gap_eV": 5.04, "zero_point_energy_kJ_per_mol": 599.8, "entropy_at_298_K_J_per_mol_K": 417, "strongest_harmonic_infrared_bands_[cm⁻¹,km/mol]": [[467, 34], [521, 46], [3016, 152], [3075, 44], [3129, 58]], "atoms_Å": "Fe 0.000 0.000 0.000; C -1.216 -1.623 -0.310; C -1.696 -0.897 0.795; C -0.810 -0.520 1.823; C 0.535 -0.935 1.776; C 1.006 -1.660 0.667; C 0.138 -2.006 -0.390; H -1.873 -1.810 -1.149; H -2.714 -0.533 0.797; H -1.155 0.110 2.633; H 1.232 -0.599 2.533; H 2.063 -1.872 0.580; H 0.516 -2.509 -1.268; C 1.777 0.987 -2.121; C 0.376 1.012 -2.733; C -0.663 1.016 -1.638; C -0.524 1.850 -0.498; C 0.774 1.828 0.069; C 1.681 0.976 -0.615; H 2.323 0.099 -2.451; H 2.368 1.848 -2.458; H 0.220 0.138 -3.371; H 0.247 1.888 -3.383; H -1.681 0.832 -1.973; H -1.353 2.350 -0.010; H 0.994 2.309 1.015; H 2.613 0.760 -0.098"}}, {"species": "Fe(C6H6)", "name": "(benzene)iron", "formula": "C6H6Fe", "spin": "triplet", "⟨S²⟩_in_ωB97M-V": 2.182, "spins_tried": ["singlet", "triplet", "quintet"], "electronic_energies_of_other_low_spins_over_this_one_kJ_per_mol": {"quintet": {"ωB97M-V": 27.8, "PBE0-D3(BJ)": 15.6, "r²SCAN-D4": 34.0, "ωB97M(2)": 101.6}, "broken-symmetry singlet (a mixture of spins, with ⟨S²⟩ = 1.00 in ωB97M-V)": {"ωB97M-V": 67.1, "PBE0-D3(BJ)": 67.2, "r²SCAN-D4": 59.8, "ωB97M(2)": 32.6}}, "starts_relaxed": {"by the learned potential": 90, "by DFT, until clearly higher": 3}, "in_PBE0-D3(BJ)": {"bonds_to_the_centre": [{"ligand": "C6H6", "count": 1, "binds": "by 6 of its 6 possible donor atoms", "distances_Å": {"Fe–C": [2.054, 2.054, 2.054, 2.054, 2.054, 2.054]}, "sum_of_those_bonds'_orders": 2.04, "ligand's_intrinsic_charge_e": -0.73}], "centre's_charge_e": {"intrinsic": 0.73, "Bader": 0.65}, "centre's_intrinsic_spin_population": 2.4, "dipole_moment_D": 2.03, "highest_filled_level_eV": -4.51, "orbital_gap_eV": 2.91, "zero_point_energy_kJ_per_mol": 263.9, "entropy_at_298_K_J_per_mol_K": 311, "strongest_harmonic_infrared_bands_[cm⁻¹,km/mol]": [[336, 6], [785, 132], [830, 14], [1007, 41], [3206, 60]], "atoms_Å": "Fe 0.000 0.000 0.000; C 0.401 -1.148 -1.655; C -0.405 -0.033 -2.013; C -1.588 0.254 -1.278; C -1.964 -0.573 -0.184; C -1.157 -1.688 0.174; C 0.025 -1.976 -0.561; H 1.315 -1.352 -2.198; H -0.105 0.612 -2.829; H -2.188 1.118 -1.534; H -2.850 -0.339 0.392; H -1.429 -2.302 1.024; H 0.653 -2.808 -0.271"}}, {"species": "chd", "name": "1,3-cyclohexadiene", "formula": "C6H8", "smiles": "C1=CCCC=C1", "spin": "singlet"}], "notes_on_the_results": {"doubts": ["ωB97M-V's reaction energy is 87 kJ/mol below CCSD(T)'s 306 (both electronic), so the main value is unsure.", "The reaction energy by ωB97M(2) lies 150 kJ/mol outside the range of ωB97M-V, PBE0-D3(BJ) and r²SCAN-D4. Either side may be wrong, as where one determinant describes a species badly.", "In ωB97M-V, Fe(C6H6) is a mixture of spins (⟨S²⟩ is 2.18, against 2.00 for a pure triplet), and its energy isn't corrected for that.", "CCSD(T) is unsure for Fe(C6H6)(chd), whose T1 diagnostic is 0.055.", "The DFT code warned of Fe(C6H6)(chd) in CCSD(T) (failed full ci check), so that method's value is less sure.", "The DFT code warned of Fe(C6H6) in CCSD(T) (reference not lowest), so that method's value is less sure."]}, "run_times": ["search over shapes, conformers and spins, with the learned potential OrbMol-v2, 3 runs (13 to 27 atoms): 26 to 137 s each on 4 vCPUs (AMD EPYC, Intel Xeon).", "PBE0-D3(BJ) relaxations and vibrations, in the DFT code (27 atoms): 793 s on 16 vCPUs (AMD EPYC).", "single points in four functionals, with PBE0's charges and bond orders, in the DFT code (27 atoms): 1,028 s on 16 vCPUs (AMD EPYC).", "PBE0-D3(BJ) relaxations and vibrations, in the DFT code (13 atoms): 1,832 s on 8 vCPUs (AMD EPYC).", "single points in four functionals, with PBE0's charges and bond orders, in the DFT code, 3 runs (13 atoms): 364 to 771 s each on 8 vCPUs (AMD EPYC).", "PBE0-D3(BJ) relaxations and vibrations, in the DFT code (14 atoms): 26 s on 4 vCPUs (AMD EPYC).", "single points in four functionals, with PBE0's charges and bond orders, in the DFT code (14 atoms): 58 s on 4 vCPUs (AMD EPYC).", "CCSD(T) in a triple-zeta basis, and MP2 in a quadruple-zeta one, in the DFT code (27 atoms): 76 s on one H200.", "CCSD(T) in a triple-zeta basis, and MP2 in a quadruple-zeta one, in the DFT code, 3 runs (13 to 14 atoms): 39 to 1,893 s each on 16 vCPUs (AMD EPYC).", "PBE0-D3(BJ) single points of the two unrelaxed fragments, in the DFT code (13 atoms): 28 s on 8 vCPUs (AMD EPYC)."]}